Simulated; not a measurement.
{"material": "A free film of non-polar orthorhombic (Pbcn) HfO2 with (111) faces, 5 layers of cations thick, at -1.5% biaxial strain, bare", "series": ["A free film of non-polar orthorhombic (Pbcn) HfO2 with (111) faces, 5 layers of cations thick, bare. What changes is the strain.", "A free film of HfO2 with faces that come from the fluorite cube's {111}, 5 layers of cations thick, at -1.5% biaxial strain, bare. What changes is the phase and its face.", "A free film of a compound in the phase non-polar orthorhombic (Pbcn) with (111) faces, 5 layers of cations thick, at -1.5% biaxial strain, bare. What changes is the compound."], "method": "Plane-wave PAW DFT in VASP 6.6.1, with static nuclei and a 600 eV cutoff, on a neutral periodic film of Hf20O40 with 14 Å of vacuum and a dipole correction. It was cut from the crystal's r²SCAN+rVV10 structure (indexed on a cell of 4.899, 5.708 and 5.204 Å at 90.0°, 90.0° and 90.0°), with a face of 7.041 × 7.410 Å at 116.5°. Energies are on a 1×2 k-mesh that is shifted off Γ. Levels are on a 2×2 one with Γ, which can miss a band's edge, and so are HSE06's energies, as differences from r²SCAN+rVV10's. One-shot HSE06 is HSE06's energy and levels on r²SCAN+rVV10's orbitals, without self-consistency. There is no vibrational energy, substrate or electrode. The learned potential PET-MAD, with an electrostatic term of ours, relaxed 267 arrangements of a face on 1 cut between the layers of cations, with the inside held, and then 22 whole films. It also relaxed 20 starts made from the forms that like films take at another thickness or strain, in a smaller cell or in a like compound. This film comes from such a start. With steps from PET-MAD, r²SCAN+rVV10 relaxed 9 structures, and this is the lowest that keeps the phase. The others ended +0.00, -2.28, -2.28, -2.28, -2.28, -2.28, -2.28 and -2.28 eV from it. No larger cell was searched, and no other phase unless this film or a like one fell into it. Every atom was free, with no symmetry. The other functionals' values are single points on that structure and on its crystal's. By our own marks, a film keeps its phase if at most a twentieth of its middle layers' bonds break, as few are new, and as vectors they lie within 0.35 Å of the crystal's on average. A bond that moves by over 1.2 Å counts as broken.", "known_errors": ["r²SCAN+rVV10's bare surface energies, as means over Wulff shapes, against 17 measured on oxides, nearly all by calorimetry on powders: 28% off on average (our mark is 25%), and 7 are too large in size; the changes between them are 79% off (mark 50%), and 37 of 49 go the right way. This missed our marks. The measurements disagree too: monoclinic ZrO2 has 3.45 J/m² by its heat of solution (Radha et al., 2009), and 1.93 by that of adsorbing water (Drazin and Castro, 2015).", "r²SCAN+rVV10's shifts of the outer atoms, against 18 from diffraction on TiO2, Al2O3, MgO and ZnO: 64% off on average (our mark is 40%), and 12 are too large in size; 16 of 18 have the right sign. This missed our marks.", "The crystals' ionisation energies in HSE06, one-shot or self-consistent, against 9 from photoemission on oxides and GaN: 7% off on average (our mark is 10%), and 3 are too large in size; the changes between them are 71% off (mark 50%), and 24 of 27 go the right way. This missed our marks.", "A search with twice the effort, from another seed, found a lower form, by over 0.02 J/m², in 0 of 40 bare films that keep their phase. The largest gain was 0.00 J/m², or 0% of their mean surface energy.", "The records give the forms so found, but a film with no such start may have missed as much.", "In PBEsol, Quantum ESPRESSO's energies for each area differ from VASP's by 1.1% on average, in 82 of our bare films.", "On average over the 348 of our bare HfO2 films that had both, one-shot HSE06 differs from self-consistent HSE06 by 0.3% in the energy for each area, +0.05 eV (+0.6%) in the ionisation energy and +0.13 eV (+2.5%) in the gap.", "Another code, our DFT code, with its own PAW files, puts the polar, antipolar and tetragonal crystals' r²SCAN+rVV10 energies over the monoclinic's within 2.1 meV per cation of VASP's, and within 3.5%."], "doubts": ["Some of these results are doubtful; see the notes after them."], "thickness_at_the_crystal's_density_nm": 1.53, "r²SCAN+rVV10_phase": "Of the 42 bonds that its middle has as cut, it has broken 0, and it has made 0 new. As vectors they lie 0.23 Å from the crystal's. The coordination there is 6.0. So it keeps its phase. It is only metastable, as another film that was found lies 2.28 eV a cell (114 meV per cation) lower in r²SCAN+rVV10, at the same lattice. Of the 42 bonds that that one's middle has as cut, it has broken 0, and it has made 6 new. As vectors they lie 0.57 Å from the crystal's. The coordination there is 6.7. So it has left its phase, as it was cut. Of the compound's crystals that we calculated, each turned and strained to fit, the nearest to its middle is monoclinic (P2₁/c), with the atoms a root-mean-square 0.05 Å off, and the next is polar orthorhombic (Pca2₁), at 0.42 Å.", "energies": {"about": "The film's energy over that of its crystal under the same strain, for the area of its two faces, so it's their mean.", "surface_energy_J_per_m2": {"r²SCAN+rVV10": 1.801, "r²SCAN": 1.607, "PBEsol": 1.431, "LDA": 1.623, "one-shot HSE06": 1.539, "spread_as_percent_of_the_main_value": 21}, "the_compound's_usual_phase": "monoclinic (P2₁/c)", "the_film's_energy_over_that_phase's_crystal_meV_per_cation": {"r²SCAN+rVV10": 662.2, "r²SCAN": 584.5, "PBEsol": 567.1, "LDA": 657.6, "one-shot HSE06": 536.1}, "its_own_crystal's_part_of_that_meV_per_cation": {"r²SCAN+rVV10": 137.4, "r²SCAN": 116.4, "PBEsol": 150.3, "LDA": 184.8, "one-shot HSE06": 87.6}}, "r²SCAN+rVV10_stress": {"about": "The film's stress beyond its crystal's, as the mean of its two faces. It's positive where a face would shrink, and x is along the cell's first axis.", "surface_stress_N_per_m": {"xx": 7.09, "yy": 7.29, "xy": -2.45}, "the_crystal's_own_GPa": {"xx": -5.59, "yy": -4.25, "xy": 1.02}}, "levels_eV": {"the_top's_vacuum_over_the_bottom's": {"r²SCAN+rVV10": 0.14, "r²SCAN": 0.15, "PBEsol": 0.14, "LDA": 0.13}, "about_the_edges": "Against the vacuum beside each face. The film's own edges are its last filled and first empty levels, wherever in the film they lie. The crystal's edges are those of the bulk, placed by the mean potential at the middle layers' cations, so they leave out surface states and confinement.", "the_film's_own_edges": {"r²SCAN+rVV10": {"top": {"ionisation_energy": 7.27, "electron_affinity": 2.66}, "bottom": {"ionisation_energy": 7.13, "electron_affinity": 2.51}, "gap": 4.62}, "one-shot HSE06": {"top": {"ionisation_energy": 8.01, "electron_affinity": 2.24}, "bottom": {"ionisation_energy": 7.87, "electron_affinity": 2.1}, "gap": 5.77}}, "the_crystal's_edges": {"r²SCAN+rVV10": {"top": {"ionisation_energy": 7.7, "electron_affinity": 2.26}, "bottom": {"ionisation_energy": 7.55, "electron_affinity": 2.12}, "gap": 5.44}, "one-shot HSE06": {"top": {"ionisation_energy": 8.43, "electron_affinity": 1.79}, "bottom": {"ionisation_energy": 8.29, "electron_affinity": 1.65}, "gap": 6.64}}}, "r²SCAN+rVV10_structure": {"about": "Coordinations are Hoppe's effective ones, with their weighted bond lengths. An anion's charge is Bader's, with its hydrogens'. A face's anions are those down to 1.2 Å under its outer layer of cations.", "space_group_within_0.05_A": "P1", "its_cut_leaves_two_like_faces": true, "the_crystal": {"coordination": 5.9, "bond_A": 2.072, "bader_charge_e": 2.66, "anions": ["8 O on 3 cations at 2.08 Å, -1.33 e"]}, "layers_of_cations_from_the_top": {"coordination": [5.0, 5.8, 6.0, 6.2, 5.4], "bond_A": [2.072, 2.082, 2.089, 2.106, 2.091], "bader_charge_e": [2.61, 2.66, 2.66, 2.66, 2.63]}, "spacings_between_them_A": [3.197, 3.025, 2.944, 2.849], "their_changes_from_the_crystal's_percent": [4.4, -1.2, -3.8, -6.9], "each_face's_anions_and_any_foreign_ones_inside": {"top": ["2 O on 2 cations at 2.00 Å, -1.27 e", "4 O on 3 cations at 2.12 Å, -1.32 e", "1 O on 4 cations at 2.26 Å, -1.40 e"], "bottom": ["2 O on 2 cations at 1.99 Å, -1.27 e", "4 O on 3 cations at 2.13 Å, -1.33 e", "2 O on 4 cations at 2.21 Å, -1.34 e"]}, "cell_A": [[7.041, 0.0, 0.0], [-3.308, 6.63, 0.0], [0.0, 0.0, 28.3]], "fractional_positions": {"O": "0.8174 0.7820 0.7534; 0.2181 0.1043 0.7354; 0.0493 0.5035 0.7304; 0.4212 0.8887 0.7178; 0.4550 0.4557 0.7044; 0.7888 0.0960 0.6804; 0.8992 0.7601 0.6679; 0.3068 0.0819 0.6492; 0.1240 0.3537 0.6346; 0.7059 0.3622 0.6338; 0.5584 0.7044 0.6236; 0.1318 0.7413 0.5956; 0.9452 0.9724 0.5833; 0.5383 0.0234 0.5659; 0.3822 0.3551 0.5582; 0.9633 0.3774 0.5553; 0.7712 0.6317 0.5268; 0.3446 0.6496 0.5162; 0.2287 0.9815 0.5079; 0.8128 0.0569 0.4946; 0.6171 0.2659 0.4793; 0.1802 0.3104 0.4628; 0.6127 0.7152 0.4499; 0.0232 0.6489 0.4486; 0.4260 0.9433 0.4191; 0.9809 0.9433 0.4098; 0.8847 0.2841 0.4085; 0.4735 0.3801 0.4014; 0.2774 0.5739 0.3700; 0.8318 0.6110 0.3574; 0.2714 0.0538 0.3488; 0.6607 0.9666 0.3434; 0.0513 0.2470 0.3220; 0.6299 0.2725 0.3079; 0.5509 0.6126 0.3017; 0.1438 0.7199 0.3013; 0.9318 0.8984 0.2643; 0.9342 0.3936 0.2505; 0.4884 0.9687 0.2469; 0.2991 0.2937 0.2466", "Hf": "0.0786 0.7927 0.7234; 0.1200 0.2983 0.7033; 0.6289 0.7666 0.7005; 0.5204 0.1965 0.6948; 0.8148 0.1568 0.6037; 0.8097 0.6394 0.6009; 0.2827 0.5704 0.5856; 0.2665 0.0595 0.5800; 0.4948 0.9377 0.4901; 0.4778 0.4501 0.4886; 0.9405 0.3790 0.4830; 0.9361 0.8644 0.4810; 0.1462 0.2418 0.3901; 0.1405 0.7679 0.3815; 0.6043 0.1987 0.3784; 0.6055 0.7038 0.3765; 0.8202 0.5810 0.2854; 0.2364 0.4885 0.2852; 0.7731 0.0876 0.2772; 0.2749 0.0441 0.2761"}}, "notes_on_the_results": {"doubts": ["Any faces with which it leaves its phase are passed over, so its faces needn't be those that it has at other thicknesses.", "No barrier towards the lower film was calculated, so this one may only rest on a shoulder on the way there."]}, "run_times": ["a crystal's r²SCAN+rVV10 relaxation in VASP, with steps from PET-MAD, 3 runs (12 to 24 atoms): 415 to 482 s each on 16 vCPUs (AMD EPYC).", "a crystal's r²SCAN+rVV10 relaxation in VASP, with steps from PET-MAD, 7 runs (12 atoms): 264 to 640 s each on 8 vCPUs (AMD EPYC).", "a search of the faces with the learned potential PET-MAD, 2 runs (60 atoms): 273 to 314 s each on 16 vCPUs (AMD EPYC).", "a film's r²SCAN+rVV10 relaxation in VASP, with steps from PET-MAD, 17 runs (60 atoms): 541 to 2,282 s each on 16 vCPUs (AMD EPYC, Intel Xeon).", "relaxations with the learned potential PET-MAD, 2 runs (60 atoms): 104 to 125 s each on 8 vCPUs (AMD EPYC, Intel Xeon).", "a film's single points in VASP, in r²SCAN+rVV10, r²SCAN, PBEsol and the LDA, with Bader's charges by critic2 (60 atoms): 867 s on 16 vCPUs (Intel Xeon).", "a film's one-shot HSE06 single point in VASP, after one in r²SCAN+rVV10 (60 atoms): 1,037 s on 16 vCPUs (Intel Xeon).", "a crystal's single points in VASP, in r²SCAN+rVV10, r²SCAN, PBEsol and the LDA, with Bader's charges by critic2, 2 runs (12 atoms): 211 to 228 s each on 8 vCPUs (AMD EPYC).", "a crystal's one-shot HSE06 single point in VASP, after one in r²SCAN+rVV10, 4 runs (12 atoms): 135 to 271 s each on 8 vCPUs (AMD EPYC).", "a crystal's single points in VASP, in r²SCAN+rVV10, r²SCAN, PBEsol and the LDA, with Bader's charges by critic2, 2 runs (12 atoms): 176 to 228 s each on 16 vCPUs (AMD EPYC)."]}